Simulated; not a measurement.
{"material": "amorphous B₇₇C₁₂Si₆N₅ at 1.938 g/cm³", "family": "covalent amorphous films", "design": {"base": "B", "second": "C", "second_percent": 12, "third": "N", "third_percent": 5, "fourth": "Si", "fourth_percent": 6, "packing": 74}, "nominal_atomic_percent": {"B": 77.0, "C": 12.0, "N": 5.0, "Si": 6.0}, "method": "One cell of this glass, which learned potentials quenched from the melt and DFT then relaxed. One cell's values scatter about the glass's. Springs hindered gas molecules from forming while it was hot, and where there is Si they also hinder any O from bonding to C or H. The density is an input. So fast a quench leaves far more dangling bonds than a real film has, and the composition may really crystallise or unmix. VASP then calculated the cells in r²SCAN+rVV10 at one k-point, without spin. A learned potential proposes how the ions follow a strain or a field, and directions in which it slides are pinned. That can leave one cell's modulus a fifth too high. The moduli are Voigt's averages, an upper bound. Neighbours are counted within 0.4 Å of the sum of their covalent radii but not across four-membered rings, and their means are over the atoms other than hydrogen. The mean bond length averages each kind of bond's median, and leaves out bonds to hydrogen. The formation energy is from the elements' crystals and molecules, with no correction. The electrons' responses are plain r²SCAN's. The spectrum is of independent electrons on a finer mesh, with the empty bands raised by HSE06's shift. The index is at 633 nm, from ε∞ in a finite field, with that spectrum's dispersion.", "check_against_measurements": {"summary": "Against measurements on deposited films, at their measured densities, this method's mean error, and its root-mean-square error in a change, were: Young's modulus 15% high and 31% (9 cases, and 4 with no value); index 31% high and 76% (10 cases, and 7 with no value); dielectric constant κ 4% low and 23% (13 cases, and 1 with no value). Over amorphous materials of all sorts, they were 1% high and 2% for 50 bond lengths, and 1% high and 13% for 53 coordination numbers. The index did no better than predicting no change. No formation energy or thermal conductivity was compared.", "properties": {"Young's modulus": {"bar": "missed, with an error in a change of 31%, against a bar of 22% and 143% for predicting no change", "least_change_taken_as_resolved": "37%"}, "dielectric constant κ": {"bar": "missed, with an error in a change of 23%, against a bar of 15% and 40% for predicting no change", "least_change_taken_as_resolved": "27%"}, "mean bond length": {"bar": "missed, with an error in a change of 2.7% among films, against a bar of 2% and 22% for predicting no change", "least_change_taken_as_resolved": "4%"}, "mean coordination number": {"bar": "missed, with an error in a change of 13% (15% among films), against a bar of 10% and 69% for predicting no change", "least_change_taken_as_resolved": "17%"}}, "failed": {"refractive index": "an error in a change of 76%, against a bar of 3.5% and 18% for predicting no change"}}, "atoms_in_the_cell": {"B": 77, "C": 12, "N": 5, "Si": 6}, "density_g_per_cm3": 1.938, "youngs_modulus_gpa": 177.923, "mean_coordination": 4.72, "mean_bond_length_angstrom": 1.761, "formation_energy_ev_per_atom": 0.253, "pressure_gpa": -3.468, "bulk_modulus_gpa": 105.771, "shear_modulus_gpa": 72.941, "failures": [], "structure_from_the_learned_potential": {"cubic_cell_side_angstrom": 10.135, "positions_angstrom": {"B": [[8.009, 8.365, 2.46], [4.601, 6.865, 5.161], [6.885, 1.728, 7.794], [6.392, 8.495, 3.198], [2.697, 7.905, 1.391], [6.633, 3.631, 9.906], [8.72, 4.336, 8.625], [9.122, 8.351, 3.883], [9.36, 2.329, 0.976], [4.837, 7.056, 6.951], [4.179, 8.832, 1.124], [0.885, 2.485, 1.066], [3.048, 5.97, 3.217], [4.857, 3.494, 10.004], [7.246, 6.836, 5.537], [4.312, 3.068, 8.271], [1.358, 7.303, 6.932], [6.525, 8.454, 4.965], [5.577, 5.934, 8.382], [5.314, 8.442, 10.09], [5.861, 3.037, 7.419], [5.166, 1.658, 7.96], [7.962, 0.897, 4.573], [6.088, 9.334, 8.891], [7.088, 8.244, 9.824], [5.174, 9.333, 2.418], [4.498, 1.699, 9.533], [7.306, 8.346, 7.998], [5.993, 6.838, 0.027], [5.652, 8.555, 7.385], [3.886, 4.323, 1.063], [9.805, 2.496, 6.472], [6.595, 6.88, 7.214], [6.048, 0.859, 9.142], [7.396, 1.989, 9.463], [2.452, 3.474, 1.177], [1.759, 7.697, 5.269], [5.68, 0.709, 2.292], [7.316, 3.396, 8.286], [5.941, 2.133, 0.409], [2.416, 6.059, 7.679], [8.453, 10.101, 0.506], [3.05, 1.053, 0.136], [2.723, 3.376, 7.671], [5.666, 4.258, 8.56], [1.58, 4.693, 8.285], [7.258, 6.714, 8.822], [9.928, 8.474, 0.219], [0.336, 4.128, 7.024], [1.256, 8.777, 1.016], [9.631, 9.645, 7.538], [8.678, 6.762, 3.029], [9.858, 0.599, 8.975], [6.982, 6.939, 2.588], [5.73, 5.282, 2.436], [6.054, 6.992, 4.206], [0.551, 4.861, 5.506], [8.19, 8.351, 5.474], [7.358, 5.837, 3.957], [0.847, 2.421, 7.682], [0.382, 6.634, 5.574], [0.818, 8.469, 7.912], [4.974, 8.559, 5.865], [7.304, 5.101, 0.365], [8.943, 6.865, 4.835], [10.007, 1.119, 7.326], [3.444, 9.126, 2.59], [7.719, 9.411, 4.016], [1.684, 3.04, 8.991], [2.045, 5.985, 5.786], [9.253, 2.97, 4.935], [0.146, 3.817, 8.68], [2.623, 9.669, 1.076], [2.057, 4.469, 6.616], [4.293, 6.722, 9.565], [3.682, 6.434, 1.0], [0.548, 7.878, 4.129]], "C": [[8.334, 5.658, 9.398], [0.242, 9.296, 9.043], [4.11, 5.416, 2.205], [8.258, 8.704, 0.846], [9.828, 6.017, 2.057], [6.521, 6.051, 1.317], [2.076, 2.215, 0.17], [8.775, 1.278, 10.052], [3.866, 6.619, 8.115], [3.15, 6.557, 4.669], [8.366, 8.969, 6.961], [6.185, 1.962, 1.986]], "N": [[10.003, 4.069, 4.378], [8.794, 3.243, 1.903], [1.293, 3.53, 1.996], [8.162, 2.255, 4.23], [6.677, 4.553, 3.402]], "Si": [[8.08, 0.683, 6.582], [3.393, 8.62, 4.581], [10.029, 4.282, 2.639], [9.572, 6.516, 0.292], [1.312, 6.878, 2.547], [7.333, 3.045, 2.867]]}}, "structure_relaxed_by_dft": {"cubic_cell_side_angstrom": 10.135, "positions_angstrom": {"B": [[7.975, 8.386, 2.484], [4.586, 6.84, 5.119], [6.921, 1.735, 7.757], [6.361, 8.502, 3.222], [2.778, 7.837, 1.328], [6.647, 3.641, 9.878], [8.747, 4.362, 8.621], [9.084, 8.381, 3.93], [9.399, 2.346, 0.959], [4.781, 7.113, 6.956], [4.196, 8.875, 1.13], [0.935, 2.53, 1.113], [3.035, 5.911, 3.206], [4.876, 3.467, 9.935], [7.189, 6.838, 5.557], [4.321, 3.037, 8.218], [1.331, 7.278, 6.939], [6.486, 8.483, 4.985], [5.581, 5.932, 8.392], [5.299, 8.444, 10.052], [5.911, 3.043, 7.426], [5.212, 1.626, 7.959], [7.964, 0.901, 4.578], [6.064, 9.343, 8.87], [7.069, 8.237, 9.826], [5.197, 9.342, 2.394], [4.531, 1.682, 9.531], [7.307, 8.343, 8.018], [5.975, 6.836, 0.035], [5.695, 8.534, 7.349], [3.938, 4.351, 0.96], [9.824, 2.463, 6.46], [6.558, 6.899, 7.223], [6.092, 0.87, 9.138], [7.457, 1.997, 9.436], [2.441, 3.502, 1.163], [1.545, 7.997, 5.432], [5.738, 0.71, 2.204], [7.356, 3.41, 8.253], [5.972, 2.133, 0.374], [2.41, 6.024, 7.678], [8.457, 10.12, 0.516], [3.07, 1.023, 0.115], [2.741, 3.346, 7.654], [5.68, 4.263, 8.511], [1.594, 4.653, 8.286], [7.237, 6.697, 8.829], [9.939, 8.507, 0.273], [0.334, 4.117, 7.036], [1.286, 8.676, 1.121], [9.61, 9.609, 7.568], [8.663, 6.8, 3.055], [9.936, 0.656, 8.957], [6.961, 6.944, 2.607], [5.727, 5.249, 2.436], [6.03, 7.024, 4.193], [0.479, 4.898, 5.522], [8.136, 8.368, 5.48], [7.356, 5.857, 3.988], [0.794, 2.341, 7.75], [0.342, 6.684, 5.616], [0.852, 8.417, 8.001], [4.886, 8.499, 5.854], [7.285, 5.105, 0.366], [8.867, 6.842, 4.867], [10.045, 1.056, 7.28], [3.396, 9.07, 2.551], [7.674, 9.436, 4.03], [1.711, 2.982, 8.983], [2.061, 5.974, 5.773], [9.252, 2.967, 4.932], [0.178, 3.818, 8.714], [2.625, 9.633, 1.002], [2.04, 4.469, 6.642], [4.308, 6.68, 9.523], [3.743, 6.392, 0.953], [0.546, 7.948, 4.129]], "C": [[8.35, 5.68, 9.402], [0.238, 9.313, 9.047], [4.094, 5.342, 2.18], [8.22, 8.728, 0.866], [9.814, 6.06, 2.104], [6.517, 6.051, 1.344], [2.114, 2.211, 0.19], [8.828, 1.292, 10.036], [3.847, 6.608, 8.077], [3.201, 6.358, 4.684], [8.355, 8.975, 6.977], [6.265, 1.964, 1.942]], "N": [[10.006, 4.092, 4.386], [8.827, 3.268, 1.889], [1.326, 3.605, 2.0], [8.162, 2.275, 4.231], [6.681, 4.551, 3.407]], "Si": [[8.165, 0.706, 6.559], [3.291, 8.542, 4.538], [10.023, 4.325, 2.65], [9.465, 6.603, 0.372], [1.301, 6.93, 2.581], [7.367, 3.055, 2.858]]}}, "run_times": ["melt and quenches on learned NEPs in LAMMPS, and an anneal on PET-MAD-S 1.6, 6 runs (100 atoms): 3,881 to 5,581 s each on 4 vCPUs (AMD EPYC).", "r²SCAN+rVV10 relaxation in VASP, 6 runs (100 atoms): 501 to 1,815 s each on 16 vCPUs (AMD EPYC).", "r²SCAN response to a field in VASP, with no result: 1,726 s on 16 vCPUs (Intel Xeon).", "r²SCAN+rVV10 elastic constants in VASP, 6 runs (100 atoms): 694 to 1,519 s each on 16 vCPUs (AMD EPYC).", "HSE06 levels in VASP, 4 runs (100 atoms): 42 to 79 s each on 16 vCPUs (AMD EPYC, Intel Xeon).", "r²SCAN optical spectrum in VASP, 4 runs (100 atoms): 224 to 324 s each on 16 vCPUs (AMD EPYC, Intel Xeon).", "r²SCAN response to a field in VASP, 3 runs (100 atoms): 708 to 1,496 s each on 16 vCPUs (AMD EPYC, Intel Xeon).", "r²SCAN+rVV10 force constants in VASP, 3 runs (100 atoms): 549 to 663 s each on 16 vCPUs (AMD EPYC, Intel Xeon).", "r²SCAN response to a field in VASP (again, by damped steps, as the Born charges had missed their sum rule) (100 atoms): 7,064 s on 16 vCPUs (AMD EPYC)."]}